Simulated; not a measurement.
{"formula": "AgAlSe2", "space_group": "I-42d", "property": "an insulator's optical gap, which is its quasiparticle gap less the exciton's binding", "method": {"name": "G₀W₀ with the Wannier–Mott model, starting from the crystal as relaxed in r²SCAN", "program": "dft", "as_run": ["Optical gap by G₀W₀, with the Wannier–Mott model in place of the Bethe–Salpeter equation, in the DFT code, from r²SCAN's states on its structure from r²SCAN. Spin–orbit coupling, phonons and the ions' screening are left out."], "by_quantity": ["optical gap: G₀W₀ and the Wannier–Mott model, for the lowest exciton, which may be dark or indirect; with the binding by the Wannier–Mott model"], "in_general": "The lowest singlet exciton's binding energy is taken off G₀W₀'s gap from r²SCAN. Spin–orbit coupling, phonons and the ions' screening are left out. The result missed 45 measured optical gaps above 3 eV by 0.4 eV on average, against HSE06's 0.8. It averaged 0.3 eV too low above 5 eV. Those tests extrapolated the basis, where this calculation takes the DFT code's correction for it, and their errors needn't hold where compact d or f levels form a band edge. The DFT code calculates the quasiparticle levels and solves the equation. Our own scripts extrapolate both in k-points, apply the DFT code's correction for the incomplete basis, subtract the binding from the gap, and use the Wannier–Mott formula for an exciton that is too wide.", "caveats": ["No parameter was fitted to measurement, but r²SCAN is G₀W₀'s usual start here because it came nearest to measured gaps in tests, which may have included this crystal."]}, "notes": ["Optical gap by G₀W₀, with the Wannier–Mott model in place of the Bethe–Salpeter equation, in the DFT code, from r²SCAN's states on its structure from r²SCAN. Spin–orbit coupling, phonons and the ions' screening are left out."], "caution": "Some of these results are doubtful; see the notes after them.", "values": {"optical_gap_by_G₀W₀_and_the_Wannier–Mott_model_in_eV": "2.72 (with the binding by the Wannier–Mott model)", "energy_of_the_lowest_direct_exciton_by_G₀W₀_and_the_Wannier–Mott_model_in_eV": 2.72, "excess_of_the_least_direct_gap_over_the_band_gap_by_G₀W₀_before_the_exciton_in_eV": 0, "binding_energy_of_the_exciton_that_the_optical_gap_counts_in_eV": "0.05 (by the Wannier–Mott model)", "band_gap_by_G₀W₀_before_the_exciton_in_eV": 2.77, "is_found_to_have_a_dark_or_weak_lowest_exciton_with_no_bright_line_within_0.4_eV_(counted_as_no_if_its_brightness_isn't_calculated)": false}, "structure": {"cell": {"a": 6, "c": 10.939}, "sites": [["Ag", "4a", 0, 0, 0], ["Al", "4b", 0, 0, 0.5], ["Se", "8d", 0.2876, 0.25, 0.125]], "relaxed_in": "r²SCAN", "starting_structure": "a measured one from the Crystallography Open Database"}, "notes_on_the_results": {"notes": ["Band gap by G₀W₀: 2.77 eV, direct, at Γ.", "The bands' curvature at r²SCAN's least direct gap suggests an exciton with a radius of 26 Å, too wide for the equation's k-meshes, so the equation wasn't tried. The Wannier–Mott model stands in, with r²SCAN's masses and an electronic permittivity of 6.09 by perturbation theory. It gives a binding energy of 0.05 eV. The exciton's brightness isn't calculated.", "Optical gap: 2.72 eV, with a numerical error of about 0.25 eV. That error's share from the basis isn't measured for this crystal, but is taken as 40% of G₀W₀'s correction for it, and at least 0.25 eV.", "The compact d levels of Ag converge very slowly with the basis in GW, so where they form a band edge, the gap rests on the DFT code's correction for that basis, and may be off by a few tenths of an eV."], "on_the_method": {"caveats": ["The bands' curvature at r²SCAN's least direct gap suggests an exciton with a radius of 26 Å, too wide for the equation's k-meshes, so the equation wasn't tried. The Wannier–Mott model stands in, with r²SCAN's masses and an electronic permittivity of 6.09 by perturbation theory. It gives a binding energy of 0.05 eV.", "The compact d levels of Ag converge very slowly with the basis in GW, so where they form a band edge, the gap rests on the DFT code's correction for that basis, and may be off by a few tenths of an eV."], "uncertainty_of_the_calculation": {"optical gap": "0.25 eV"}}}, "run_times": {"this_calculation": ["G₀W₀@r²SCAN quasiparticle energies with their ground state, 2 runs (8 atoms, 501 bands, 100 eV screening cutoff): 20 s (16 k-points) and 34 s (32 k-points) on 4 vCPUs (AMD EPYC).", "G₀W₀@r²SCAN quasiparticle energies without the basis correction, with their ground state (8 atoms, 32 k-points, 501 bands, 100 eV screening cutoff): 32 s on 4 vCPUs (AMD EPYC).", "G₀W₀@r²SCAN quasiparticle energies with the basis correction, with their ground state (8 atoms, 32 k-points, 315 bands, 101 eV screening cutoff): 28 s on 4 vCPUs (AMD EPYC).", "r²SCAN single point with band energies, 2 runs (8 atoms): 6 s (75 k-points, bands at 6 k-points) and 16 s (200 k-points, bands at 53 k-points) on 4 vCPUs (AMD EPYC).", "r²SCAN DFPT permittivity and Born charges with their ground state (8 atoms, 147 k-points, 256-point k-mesh for the field's response in a reduced basis): 2.0 min on 16 vCPUs (AMD EPYC).", "Together these used 41 vCPU-minutes."]}}